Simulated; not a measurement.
{"title": "Ligand's decomposition on a metal, on bare Mo(110): first OMe is adsorbed alone; and in this step it breaks at its O–C bond", "sort": "ligand's decomposition on a metal", "process": "Steps of this sort occur in chemical vapour and atomic layer deposition. These molecules and this surface are one of many combinations that were calculated for comparison, and need not be a working process.", "equation": "OMe* → O* + CH₃*", "notation": "A star marks what is bound to the surface.", "surface": "bare Mo(110), carrying the product of MeOH → OMe* + H", "molecules": ["MeOH, methanol"], "series": [{"series": "on several surfaces: first OMe is adsorbed alone; and in this step it breaks at its O–C bond", "what_changes": "the surface", "here": "bare Mo(110)"}], "method": {"slab": "The slab was cut from the bulk crystal, with 4 atomic layers. The lowest 2 are held at the bulk's places. The cell has r²SCAN+rVV10's own lattice constants. For this record DFT relaxed all but the 32 held atoms of the slab's 69 (Mo₆₄CH₃O), in a periodic cell of 10.89 by 10.89 Å at 109° (1.12 nm²) that is 22.5 Å high.", "dft": "Plane-wave PAW DFT in our DFT code, with a cutoff of 540 eV (around which the plane waves fade out), a 3×3 mesh of k-points centred on Γ, Gaussian smearing of 0.2 eV and a dipole correction. Structures were converged on r²SCAN+rVV10's own forces, to 0.03 eV/Å unless a doubt says otherwise, by our optimiser, in which a learned potential only chooses the next point. Each energy is then a single point with a search for lower electronic states, magnetic ones included. The values in rev-vdW-DF2 and RPBE are such single points on r²SCAN+rVV10's structures, and not those methods' own minima or saddles. RPBE has no dispersion term, so can put a state that dispersion binds, as it does a large adsorbed molecule, far too high.", "search": "Paths were searched with the potential PET-MAD (PET-MAD-S 1.6, learned from r²SCAN without spin), with D3(BJ) added. From 3 choices of reacting atoms it relaxed 224 poses with the bonds half made, tried to climb from 33 of them to saddles, and drove the bonds from 20 other starts, and found 41 paths, repeats included. A second learned potential made 172 further searches for saddles. The path that is given began as the second potential's proposal. 6 of the lowest paths were then tried in DFT. The record gives one that runs downhill from the gas if there is one, and otherwise the lowest, preferring those without side reactions. Each saddle has a negative curvature in DFT, and was followed down on both sides. A lower path, or another reaction altogether, may exist.", "zero_point_terms": "They are harmonic, from the vibrations of 8 atoms at and around the reacting bonds, with all the others held. Each is for r²SCAN+rVV10's own states, and needn't suit a method whose value is between others.", "warnings": "The optimiser's points go through the program's interface for dynamics, which can warn of a trajectory's energy whenever the search jumps to an unrelated structure. A real change of electronic state at a given structure shows against its single point, and is then listed as a doubt."}, "known_errors": ["This sort of step hasn't been checked against measurements. Where 17 of our saddles' energies from the gas were set against experiments, mostly for small molecules on silicon and metals, r²SCAN+rVV10 was off by 0.38 eV on average (70% of their mean size), and too low in 16. On the same structures the error was 0.30 eV (55%) in rev-vdW-DF2, 0.28 eV (51%) in RPBE.", "In 97 random steps of this kind, searched with one potential, a second search with twice the tries found a path more than 0.1 eV lower, or one with no barrier, in 16, where barriers averaged 0.9 eV. Three slower ones hadn't ended, and neither search can find a mechanism that wasn't among its routes.", "On our structures, mostly of non-metals, VASP's single points repeated 133 of r²SCAN+rVV10's barriers to 0.008 eV on average (1% of their mean size), and 159 reaction energies to 0.012 eV (1%). A finer k-mesh moved such values by under 0.01 eV on average (under 1%), and by 0.17 eV at most.", "Energies are electronic ones, extrapolated to no smearing, with no zero-point, thermal or entropy terms and no spin–orbit coupling. They hold for this slab and coverage, and the slab's size wasn't varied for this case."], "doubts": ["Some of these results are doubtful; see the notes after them."], "reacting_bonds": {"site_and_mechanism": "with the ligand's C brought to a Mo atom bonded to ten Mo and one O", "bonds_to_break": ["O66–C65"], "pairs_that_the_search_drew_together": ["C65–Mo56"], "bonds_free_to_break_or_stay": ["O66–Mo52", "O66–Mo53", "O66–Mo56"]}, "outcome": "One saddle was found on the path.", "values": [{"quantity": "barrier", "definition": "The energy of the saddle less that of the surface before the step. The path itself starts 0.05 eV above the latter, and no barrier between those two was calculated.", "eV": {"r²SCAN+rVV10": 1.28, "rev-vdW-DF2": 1.18, "RPBE": 1.17}, "agreement": "The slab's 2 methods with dispersion span 0.10 eV, or 8% of r²SCAN+rVV10's value.", "zero_point_term_to_add_eV": {"r²SCAN+rVV10": -0.13}}, {"quantity": "reverse barrier", "definition": "The energy of the saddle less that of the path's end.", "eV": {"r²SCAN+rVV10": 2.85, "rev-vdW-DF2": 2.59, "RPBE": 2.48}, "agreement": "The slab's 2 methods with dispersion span 0.26 eV, or 9% of r²SCAN+rVV10's value.", "zero_point_term_to_add_eV": {"r²SCAN+rVV10": 0.0}}, {"quantity": "reaction energy", "definition": "The energy of the path's end less that of the surface before the step. It's negative where the step releases energy. The product is the minimum in which this path ends, and may not be the lowest.", "eV": {"r²SCAN+rVV10": -1.57, "rev-vdW-DF2": -1.41, "RPBE": -1.31}, "agreement": "The slab's 2 methods with dispersion agree on the sign, and span 0.16 eV, or 10% of r²SCAN+rVV10's value. RPBE, without dispersion, has the same sign as r²SCAN+rVV10.", "zero_point_term_to_add_eV": {"r²SCAN+rVV10": -0.13}}], "rate_constants": {"about": "log₁₀ of rates in s⁻¹ over one saddle at one site, by harmonic transition-state theory. Each takes its method's energies, and r²SCAN+rVV10's quantum vibrations of the atoms that the zero-point terms cover, with those under 50 cm⁻¹ raised to that. The spread is that of the methods with dispersion. It isn't the whole error, since tunnelling, other paths, anharmonic motion and the other atoms' entropy are left out. None is given where a barrier is too low for the theory, or from a molecule that the method binds by under 3kT. They haven't been checked against measurements, and aren't rates of growth or etching.", "tables": [{"of": "From the surface before the step over the saddle.", "rates": [{"celsius": 100, "log10_per_second": {"r²SCAN+rVV10": -2.6, "rev-vdW-DF2": -1.3, "RPBE": -1.1}, "spread_in_decades": 1.3}, {"celsius": 200, "log10_per_second": {"r²SCAN+rVV10": 0.8, "rev-vdW-DF2": 1.9, "RPBE": 1.9}, "spread_in_decades": 1.1}, {"celsius": 300, "log10_per_second": {"r²SCAN+rVV10": 3.0, "rev-vdW-DF2": 3.9, "RPBE": 4.0}, "spread_in_decades": 0.9}, {"celsius": 400, "log10_per_second": {"r²SCAN+rVV10": 4.6, "rev-vdW-DF2": 5.4, "RPBE": 5.4}, "spread_in_decades": 0.8}]}, {"of": "Backwards from the path's end over the saddle.", "rates": [{"celsius": 100, "log10_per_second": {"r²SCAN+rVV10": -25.0, "rev-vdW-DF2": -21.5, "RPBE": -19.9}, "spread_in_decades": 3.5}, {"celsius": 200, "log10_per_second": {"r²SCAN+rVV10": -16.7, "rev-vdW-DF2": -13.9, "RPBE": -12.7}, "spread_in_decades": 2.8}, {"celsius": 300, "log10_per_second": {"r²SCAN+rVV10": -11.3, "rev-vdW-DF2": -9.0, "RPBE": -8.0}, "spread_in_decades": 2.3}, {"celsius": 400, "log10_per_second": {"r²SCAN+rVV10": -7.5, "rev-vdW-DF2": -5.6, "RPBE": -4.7}, "spread_in_decades": 1.9}]}]}, "notes": ["A separate search over sites and conformers found no product of this equation alone that lies more than 0.05 eV below this path's."], "states": {"about": "All of these are r²SCAN+rVV10's, unless a key names another method. An atom's number is its place in the cell, and a bonded neighbour is any atom within about 1.3 times the sum of the covalent radii, which at a saddle can be a mere contact. Energies count from the surface before the step, with any arriving gas far away. An imaginary wavenumber is from DFT's curvature along a direction that the optimiser's model gave, so its size is a lower limit. Stiff vibrations are the harmonic ones above 1300 cm⁻¹, of the atoms around the reacting bonds alone. Atoms' moments are Hirshfeld's. A d band's centre is taken from 10 eV below the Fermi level to 5 eV above. The dipole is the whole cell's, and is positive where its positive end is on top.", "in_order": [{"state": "the surface before the step", "is": "a minimum", "energy_eV": 0.0, "lengths_Å": {"O66–C65": 1.44, "C65–Mo56": 3.23, "O66–Mo52": 2.21, "O66–Mo53": 2.2, "O66–Mo56": 2.12}, "stiff_vibrations_per_cm": [1454, 1475, 1478, 3011, 3100, 3101], "bonded_neighbours_Å": {"Mo52": "O66 2.21, 10 Mo at 2.66 to 3.14", "Mo53": "O66 2.20, 10 Mo at 2.66 to 3.14", "Mo56": "O66 2.12, 10 Mo at 2.64 to 3.15", "C65": "H69 1.09, H68 1.09, H67 1.09, O66 1.44", "O66": "C65 1.44, Mo56 2.12, Mo53 2.20, Mo52 2.21"}, "bader_charges_e": {"Mo52": 0.16, "Mo53": 0.16, "Mo56": 0.21, "C65": 0.49, "O66": -1.22}, "work_function_eV": 4.25, "d_band_centres_from_the_fermi_level_eV": {"Mo52": -0.41, "Mo53": -0.41, "Mo56": -0.36}, "dipole_e_Å": 0.37}, {"state": "the path's start", "is": "a minimum", "energy_eV": 0.05, "lengths_Å": {"O66–C65": 1.44, "C65–Mo56": 3.23, "O66–Mo52": 2.2, "O66–Mo53": 2.2, "O66–Mo56": 2.13}}, {"state": "the saddle", "is": "a saddle", "energy_eV": 1.28, "lengths_Å": {"O66–C65": 1.96, "C65–Mo56": 2.71, "O66–Mo52": 2.11, "O66–Mo53": 2.11, "O66–Mo56": 2.08}, "imaginary_wavenumber_per_cm": 678, "stiff_vibrations_per_cm": [1396, 1408, 3041, 3194, 3267], "bonded_neighbours_Å": {"Mo52": "O66 2.11, 10 Mo at 2.67 to 3.15", "Mo53": "O66 2.11, 10 Mo at 2.67 to 3.15", "Mo56": "O66 2.08, 10 Mo at 2.66 to 3.17", "C65": "H68 1.08, H67 1.08, H69 1.09", "O66": "Mo56 2.08, Mo52 2.11, Mo53 2.11"}, "bader_charges_e": {"Mo52": 0.24, "Mo53": 0.24, "Mo56": 0.31, "C65": -0.01, "O66": -1.06}, "moments_muB": {"cell": 0.5, "Mo52": 0.06, "Mo53": 0.06, "Mo56": 0.02, "C65": 0.3, "O66": 0.02}, "work_function_eV": 4.38, "dipole_e_Å": 0.29}, {"state": "the path's end", "is": "a minimum", "energy_eV": -1.57, "lengths_Å": {"O66–C65": 3.24, "C65–Mo56": 2.3, "O66–Mo52": 2.03, "O66–Mo53": 2.03, "O66–Mo56": 2.08}, "stiff_vibrations_per_cm": [1301, 1406, 2686, 2708, 3039], "bonded_neighbours_Å": {"Mo52": "O66 2.03, 10 Mo at 2.70 to 3.14", "Mo53": "O66 2.03, 10 Mo at 2.70 to 3.14", "Mo56": "O66 2.08, C65 2.30, 10 Mo at 2.64 to 3.16", "C65": "H67 1.10, H69 1.12, H68 1.12, Mo56 2.30, Mo55 2.45, Mo60 2.45", "O66": "Mo53 2.03, Mo52 2.03, Mo56 2.08"}, "bader_charges_e": {"Mo52": 0.3, "Mo53": 0.3, "Mo56": 0.55, "C65": -0.53, "O66": -1.13}, "work_function_eV": 4.48, "dipole_e_Å": 0.22, "other_bonds_since_the_reactants": "Mo55–C65 and Mo60–C65 formed"}]}, "structures": {"about": "Positions in Å of the reacting groups and the atoms that hold them, with the vacuum along +z. The slab is periodic in its plane, so two bonded atoms may be printed a cell apart. The minima and saddles are r²SCAN+rVV10's.", "the path's start": "Mo52 4.51 2.59 12.64; Mo53 6.32 5.15 12.64; Mo55 8.15 0.01 12.59; Mo56 7.33 2.52 12.61; Mo60 9.97 2.58 12.59; C65 6.05 3.42 15.44; O66 6.01 3.45 14.00; H67 6.17 4.44 15.81; H68 5.12 2.99 15.81; H69 6.89 2.81 15.76", "the saddle": "Mo52 4.52 2.60 12.63; Mo53 6.32 5.13 12.64; Mo55 8.16 0.00 12.58; Mo56 7.33 2.52 12.65; Mo60 9.98 2.58 12.58; C65 7.05 2.71 15.34; O66 5.97 3.48 13.90; H67 7.27 3.68 15.75; H68 6.21 2.18 15.75; H69 7.92 2.09 15.12", "the path's end": "Mo52 4.55 2.57 12.67; Mo53 6.35 5.12 12.67; Mo55 8.18 0.04 12.63; Mo56 7.31 2.53 12.64; Mo60 9.95 2.55 12.63; C65 8.51 1.68 14.40; O66 5.91 3.52 13.82; H67 7.83 2.16 15.11; H68 8.51 0.60 14.71; H69 9.54 2.04 14.71"}, "notes_on_the_results": {"doubts": ["The single point of the saddle has a force of 0.63 eV/Å, where the run that made its structure had 0.02. That run had no spin, and the single point has moments."]}, "run_times": ["search for the lowest product with the learned potential PET-MAD and D3(BJ), 2 runs (69 to 70 atoms): 154 to 201 s each on 16 vCPUs (AMD EPYC, Intel Xeon).", "first guesses at the step's saddles with the learned potential PET-MAD and D3(BJ), 2 runs (69 to 70 atoms): 131 to 172 s each on 16 vCPUs (Intel Xeon).", "relaxations with a learned potential, and not DFT, 2 runs (69 atoms): 12 to 30 s each on one shared H100.", "checks of the proposed structures with the learned potential PET-MAD and D3(BJ), 3 runs (69 to 70 atoms): 25 to 70 s each on 8 vCPUs (AMD EPYC).", "r²SCAN+rVV10 relaxation in our DFT code, with the learned potential PET-MAD choosing the steps, 9 runs (64 to 69 atoms): 118 to 502 s each on 16 vCPUs (AMD EPYC, Intel Xeon).", "r²SCAN+rVV10 single point in our DFT code, with a search for lower electronic states, 12 runs (64 to 69 atoms): 492 to 1,678 s each on 16 vCPUs (AMD EPYC, Intel Xeon).", "r²SCAN+rVV10 relaxation of a molecule in our DFT code, with the learned potential PET-MAD choosing the steps (6 atoms): 16 s on 8 vCPUs (AMD EPYC).", "r²SCAN+rVV10 single point of a molecule in our DFT code, with a search for lower electronic states (6 atoms): 18 s on 8 vCPUs (AMD EPYC).", "search for the step's paths with the learned potential PET-MAD and D3(BJ) (69 atoms): 2,186 s on 16 vCPUs (AMD EPYC).", "searches for saddles and their ends with a learned potential, and not DFT, 3 runs (69 atoms): 21 to 249 s each on one shared H100.", "turning groups about their bonds, with no energies: 3 s on 4 vCPUs (Intel Xeon).", "r²SCAN+rVV10 search for saddles and their ends in our DFT code, with the learned potential PET-MAD choosing the steps (69 atoms): 4,952 s on 16 vCPUs (Intel Xeon).", "rev-vdW-DF2 single point in our DFT code, with a search for lower electronic states (69 atoms): 639 s on 16 vCPUs (AMD EPYC 9755).", "RPBE single point in our DFT code, with a search for lower electronic states (69 atoms): 306 s on 16 vCPUs (AMD EPYC).", "rev-vdW-DF2 single points on 2 structures in our DFT code, with a search for lower electronic states (69 atoms): 628 s on 16 vCPUs (AMD EPYC).", "RPBE single points on 2 structures in our DFT code, with a search for lower electronic states (69 atoms): 690 s on 16 vCPUs (AMD EPYC).", "r²SCAN+rVV10 force constants by finite differences in our DFT code, 3 runs (69 atoms): 2,294 to 4,536 s each on 16 vCPUs (Intel Xeon)."]}